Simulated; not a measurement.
{"formula": "BaMgAu2Sn", "space_group": "I-4m2", "property": "plasma frequency and Fermi velocity", "method": {"name": "r²SCAN", "program": "The DFT code and BoltzTraP2 26.3.1", "known_error": "In our tests on 28 metals, its plasma frequencies missed the measured ones by 13% in the median and were mostly too high, most of all in the magnets Fe and FeSn, at 1.7 and 2.6 times the measured."}, "notes": ["BoltzTraP2 interpolated the bands from 153 irreducible k-points. The sums over the Fermi surface are at 300 K, without spin–orbit coupling. The plasma frequency is Drude's, unscreened. All electrons are taken to have one mean free path λ, which isn't calculated. Correlations that make electrons heavier are left out."], "values": {"plasma_frequency_eV": 4.07, "rms_fermi_velocity_1e5_m_per_s": 6.36, "resistivity_times_mean_free_path_1e-16_ohm_m2": 20.0, "lowest_plasma_frequency_eV": 3.76, "highest_plasma_frequency_eV": 4.22, "resistivity_times_mean_free_path_along_best_axis_1e-16_ohm_m2": 17.9, "resistivity_times_mean_free_path_along_worst_axis_1e-16_ohm_m2": 26.2}, "structure": {"cell": {"a": 4.636, "c": 11.899}, "sites": [["Ba", "2a", 0, 0, 0], ["Mg", "2c", 0, 0.5, 0.25], ["Au", "4e", 0, 0, 0.3807], ["Sn", "2d", 0, 0.5, 0.75]], "relaxed_in": "r²SCAN", "starting_structure": "a calculated one from the Alexandria database"}, "ground_state": {"method": "r²SCAN", "program": "dft", "energy_above_hull_meV_per_atom": 57, "magnetic_order": "none"}, "notes_on_the_results": {"notes": ["The plasma frequency is 4.22 eV in the ab plane and 3.76 along c, with a root mean square of 4.07. On their own k-mesh, these sums have 0.40 states per eV and atom at the Fermi level.", "The resistivity times λ is 17.9 × 10⁻¹⁶ Ω m² in the ab plane and 26.2 along c, with a harmonic mean of 20.0."]}, "run_times": {"this_property": ["r²SCAN single point with band energies, 3 runs (5 atoms, 400 k-points): from 26 s (bands at 65 k-points) to 65 s (bands at 320 k-points) on 4 vCPUs (AMD EPYC), summing to 2.1 min.", "BoltzTraP2, band interpolation and Boltzmann transport, 2 runs (5 atoms, 5 bands): 9 s (65 irreducible k-points) and 9 s (153 irreducible k-points) on 4 vCPUs (AMD EPYC).", "Together these used 9.7 vCPU-minutes."]}}